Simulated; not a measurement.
{"formula": "BaZr4(PO4)6", "space_group": "R-3", "property": "surface energy and band edges", "of": {"face": "(0 0 0 1)", "termination": "Zr, with 3 O at 1.15 Å beneath it as cut"}, "method": {"name": "r²SCAN on a slab, with HSE06 for the band edges that are marked so", "program": "dft", "known_error": "In our tests on ten faces, ionisation energies were on average 0.4 eV off in HSE06 and 0.8 in r²SCAN, and up to 1.1 and 1.7 too low (MgO), and seven faces' affinities 0.3 and 0.4 eV off on average, and up to 0.9 and 1.2; the surface energy is untested."}, "notes": ["The band edges are the crystal's own, and leave out the face's states in the gap.", "The cut isn't flat, but goes round some atoms.", "The cut breaks 9.2 Zr–O (2.13 Å) bonds per nm², for the two new faces together.", "The slab is bare and stoichiometric. A learned potential (PET-OMat) chose its cut and starting positions, from which r²SCAN relaxed it, with its middle held. A reconstruction may have been missed.", "The remaining notes are on the crystal's structure and ground state.", "The gap in r²SCAN is typically 20 to 30% too narrow, by our tests."], "caution": "Some of these results are doubtful; see the notes after them.", "structure": {"cell": {"a": 8.673, "c": 24.121}, "sites": [["Ba", "3a", 0, 0, 0], ["Zr", "6c", 0, 0, 0.1509], ["Zr", "6c", 0, 0, 0.3522], ["P", "18f", 0.0049, 0.2885, 0.7483], ["O", "18f", -0.0201, 0.1818, 0.8013], ["O", "18f", -0.0047, 0.8129, 0.9073], ["O", "18f", 0.0733, 0.223, 0.7002], ["O", "18f", 0.0573, 0.2194, 0.3989]], "relaxed_in": "r²SCAN", "starting_structure": "a measured one from the Crystallography Open Database", "slab": {"atoms": 105, "thickness_A": 24.1, "surface_cell": {"a": 8.67, "b": 8.67, "gamma": 120.0}}}, "values": {"surface_energy_J_per_m2": 0.94, "ionisation_energy_eV": 8.62, "electron_affinity_eV": 3.38, "ionisation_energy_hse06_eV": 9.48, "electron_affinity_hse06_eV": 3.04, "gap_at_face_eV": 4.87, "filled_surface_states_above_valence_top_eV": 0.37, "tensile_surface_stress_averaged_over_directions_N_per_m": -1.6, "outer_atoms_move_out_from_slab_middle_A": {"Zr": -1.65}}, "ground_state": {"method": "r²SCAN", "program": "dft", "energy_above_hull_meV_per_atom": 0, "magnetic_order": "none"}, "notes_on_the_results": {"notes": ["Relaxing moves Zr atoms by up to 1.6 Å, so the values are of a face that has rearranged, and may no longer end as it was cut."]}, "run_times": {"this_property": ["The learned potential PET-OMat, first guess at the structure, which DFT may not use (35 atoms): 15 s on 4 vCPUs (AMD EPYC).", "The learned potential PET-OMat, screening and relaxations of candidate slabs, 4 runs: from 3.2 min (at most 128 atoms, 1 face) to 19 min (at most 200 atoms, 6 faces) on 16 vCPUs (AMD EPYC), summing to 42 min.", "r²SCAN relaxation in a fixed cell, 6 runs (4 k-points, cell with vacuum): from 60 s (105 atoms, 13 steps) to 2.2 min (105 atoms, 9 steps) on 16 vCPUs, summing to 7.9 min.", "r²SCAN single point, 14 runs: from 6 s (70 atoms, 4 k-points, cell with vacuum) to 26 min (105 atoms, 42 k-points, cell with vacuum) on 16 vCPUs, summing to 53 min.", "r²SCAN single point, 3 runs (35 atoms): from 22 s (3×3×3 k-mesh) to 65 s (36 k-points) on 4 vCPUs (Intel Xeon), summing to 2.5 min.", "r²SCAN single point with band energies, 3 runs (cell with vacuum): from 66 s (105 atoms, 9 k-points, bands at 17 k-points) to 5.6 min (175 atoms, 6 k-points, bands at 17 k-points) on 16 vCPUs, summing to 7.9 min.", "r²SCAN single point with band energies (35 atoms, 16 k-points, bands at 1 k-point): 22 s on 4 vCPUs (Intel Xeon).", "HSE06 single point with band energies (35 atoms, 16 k-points, bands at 2 k-points): 46 s on 16 vCPUs (AMD EPYC).", "HSE06 single point, 3 runs (cell with vacuum): from 29 s to 73 s (both of those: 70 atoms, 4 k-points) on 16 vCPUs (AMD EPYC), summing to 2.8 min.", "Together these used 31 vCPU-hours.", "These runs were for 5 cuts of its faces together."]}}